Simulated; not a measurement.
{"material": "amorphous SiO₂/largely crystalline HfO₂ with an oxide layer of 50% V and 50% Y, at 3.6×10¹⁴ cations/cm²", "family": "thinner and thicker dipole layers between amorphous silica and largely crystalline hafnia", "design": {"dopant": "V", "codopant": "Y", "share": 50, "cations": 4}, "added_cations_1e14_per_cm2": {"V": 1.81, "Y": 1.81}, "method": "Learned potentials made this structure. NEP89 quenched the two films, and PET-MAD relaxed them, and then, with every mass set to 25 u, melted the middle of the stack at 5000 K, held it at 3200 K for 4.5 ps, cooled it to 1400 K in 9 ps and then to 100 K, and relaxed it. r²SCAN at 500 eV (PAW, Γ point, dipole correction) then relaxed it for up to 12 steps, towards 0.12 eV/Å. Atoms tagged 0 stayed where the potentials put them, and those tagged 2 moved as one body. The undoped stacks' and crystalline oxides' values were calculated beforehand in the DFT code, with the same PAW files. A threshold shift is the vacuum step of a blank, which is the same stack with a layer of HfO₂, less this stack's. The blank's layer has as many cations as this one. What HSE06 adds to the blank is taken from a blank with eight. No cell was tested for whether bonds still join the silica to the hafnia.", "check_against_measurements": "At this dose the method failed its check. With La, Al and Y, mean shifts from the blank were 0.165 V off, where predicting no shift gives 0.166, though the three came out in the measured order. From the stack with no layer, which wasn't the check's zero, they were 0.05 V off. The measured values were interpolated or scaled from other doses, and the other elements and quantities are unchecked at this one. No measured shift was compared for V. Measured with Y alone, in other stacks: −0.14 V for 0.1 nm of its oxide, and −0.22 V for 0.7 nm (Zheng et al., IEEE Transactions on Electron Devices, 2022).", "limits": "There is no silicon channel, gate metal or fixed charge, and the layer was put at the interface by hand. The potentials have no explicit long-range electrostatics. PET-MAD's energies favour large dipoles more than r²SCAN's do, so it probably exaggerates differences between layers. The slab's free faces can set its gap. The melt's height is fixed by an assumed volume for each oxide, which the added thickness mostly repeats.", "note": "This is one small glass. Its step scatters from glass to glass by 0.6 to 1.2 V, depending on the layer, so only the mean of many is a prediction. A state's shares are as the DFT code divides it among the atoms, and another division would give other shares.", "zero_of_the_shifts": "The blank only adds HfO₂ to HfO₂, which should shift nothing, yet its vacuum step lies 0.21 ± 0.05 V from that of the stack with no layer, for an unknown cause. So the zero of these shifts is unsure by about that much, and those from the blank were mostly more negative than the measured ones. This layer's mean shift is negative from the blank and positive from the stack with no layer, so the calculation doesn't show which way it moves a threshold.", "threshold_shift_of_all_cells_V": {"mean": -0.202, "standard_error": 0.075, "cells": 128, "mean_from_the_stack_with_no_layer": 0.011}, "r2SCAN": {"vacuum_step_hafnia_less_silica_eV": -1.097, "slab_gap_eV": 2.646, "highest_filled_state_shares": {"O": 0.93, "Si": 0.0, "Hf": 0.05, "V": 0.01, "Y": 0.01}, "lowest_empty_state_shares": {"O": 0.28, "Si": 0.01, "Hf": 0.04, "V": 0.67, "Y": 0.0}, "threshold_shift_V": -0.258, "largest_force_left_eV_per_angstrom": 0.081, "dopants": {"V": {"effective_coordination_number": 3.79, "oxygen_bond_angstrom": 1.716, "share_of_its_oxygens_on_Si": 0.38, "share_of_its_oxygens_on_Hf": 0.5}, "Y": {"effective_coordination_number": 5.98, "oxygen_bond_angstrom": 2.279, "share_of_its_oxygens_on_Si": 0.09, "share_of_its_oxygens_on_Hf": 0.91}}, "Si_O_Si_bridges": 40, "oxygens_on_one_Si": 16, "O_O_bonds": 0}, "structure_from_the_learned_potentials": {"cell_angstrom": [10.5, 10.5, 28.0], "elements": "O O O O O O Si Si O Si Si O Si Si O O O Si O O O O O Si O Si O O O O O O Si O O Si Si Si O Si O O O O Si O O O Si O O Si Si Si O Si O O O Si O Si O O O Si O O O Si O O O Hf O Hf O O Hf O O O O O Hf Hf O O O O O O Hf O Hf O O O O Hf O O O O O O Hf Hf Hf Hf O O Hf O O O Hf Hf O O O Hf O O O Hf Hf Hf O Hf O O O Hf Hf O O Hf O O O O O Hf V O O O O V Y O Y O O O", "tags": "010010110101110000001111100001100101110110010101000011100010001111111111211221122212122212112112111122211112121122222122212122222121121112112111111111111111", "positions_angstrom": [[6.141, 8.973, 7.412], [9.194, 6.218, 11.095], [9.391, 1.949, 9.172], [10.166, 5.298, 6.366], [0.808, 7.644, 9.954], [6.963, 2.756, 8.524], [8.364, 3.201, 9.258], [3.016, 9.416, 13.653], [1.742, 6.793, 5.594], [4.391, 9.017, 10.739], [8.683, 5.002, 6.972], [8.871, 0.122, 11.257], [7.968, 5.213, 11.3], [1.251, 7.158, 15.07], [5.403, 3.307, 6.567], [3.148, 7.397, 7.771], [1.824, 9.548, 8.095], [3.17, 6.574, 6.366], [3.683, 3.306, 8.544], [4.172, 9.455, 9.161], [8.913, 9.994, 13.853], [0.384, 3.136, 12.372], [10.147, 8.345, 12.144], [3.604, 3.426, 10.163], [4.724, 7.407, 10.516], [0.199, 6.823, 6.116], [8.494, 9.266, 6.688], [4.538, 7.1, 5.638], [6.724, 8.22, 5.117], [4.134, 2.039, 10.831], [2.633, 4.101, 13.035], [7.877, 6.436, 6.75], [0.592, 8.653, 8.682], [2.064, 3.765, 10.504], [10.077, 9.801, 9.165], [9.027, 0.392, 9.669], [0.074, 7.037, 11.282], [3.182, 9.503, 17.835], [7.638, 0.006, 8.926], [2.377, 4.393, 14.617], [1.043, 7.556, 16.664], [3.407, 5.007, 6.618], [8.854, 4.558, 8.545], [1.052, 5.862, 11.879], [5.357, 8.448, 6.055], [7.492, 4.844, 12.823], [4.016, 9.436, 6.397], [3.435, 3.386, 15.352], [8.147, 7.855, 5.906], [7.968, 3.675, 6.286], [6.979, 1.038, 6.579], [7.304, 10.127, 7.4], [5.183, 1.202, 11.763], [5.266, 5.923, 10.014], [3.205, 7.919, 18.203], [4.506, 4.257, 7.533], [0.11, 7.644, 7.518], [5.345, 5.358, 8.447], [0.908, 3.741, 14.918], [3.329, 9.028, 7.845], [9.567, 7.525, 5.138], [6.842, 2.643, 6.914], [8.255, 3.703, 10.774], [0.564, 0.284, 12.631], [10.272, 6.707, 14.582], [9.732, 9.891, 12.456], [4.448, 4.715, 10.729], [2.386, 5.978, 14.926], [6.785, 5.945, 10.511], [1.427, 4.263, 11.907], [2.634, 0.439, 14.318], [5.46, 10.196, 11.18], [10.404, 3.531, 22.882], [1.022, 1.794, 13.768], [6.87, 2.47, 18.871], [10.402, 10.221, 21.356], [5.153, 9.103, 21.069], [3.292, 5.286, 19.199], [1.602, 6.347, 18.625], [5.152, 6.381, 20.87], [5.153, 3.851, 21.06], [6.9, 3.532, 22.879], [3.421, 2.39, 19.069], [8.652, 9.106, 21.063], [4.499, 1.42, 15.215], [6.902, 4.97, 21.35], [10.405, 6.337, 22.821], [10.4, 1.088, 22.833], [7.044, 5.484, 18.978], [1.651, 9.101, 21.064], [0.005, 5.145, 19.296], [1.587, 4.81, 17.306], [1.652, 7.629, 22.453], [1.822, 2.308, 17.094], [10.492, 3.32, 16.75], [8.653, 3.856, 21.067], [8.691, 7.636, 17.235], [4.415, 8.964, 14.434], [10.489, 7.655, 19.068], [5.239, 1.242, 18.76], [5.16, 1.13, 20.872], [8.652, 6.383, 20.867], [3.399, 8.777, 22.883], [8.433, 2.329, 13.837], [8.854, 10.338, 17.081], [1.849, 8.419, 14.208], [3.359, 3.757, 17.57], [1.652, 2.382, 22.458], [8.918, 6.205, 18.712], [5.152, 7.63, 22.456], [10.413, 1.456, 15.35], [7.16, 5.319, 15.423], [10.404, 4.968, 21.35], [3.403, 6.334, 22.825], [1.657, 6.378, 20.867], [10.401, 8.778, 22.88], [3.402, 10.215, 21.355], [8.473, 0.787, 15.303], [6.902, 6.338, 22.824], [6.903, 8.779, 22.882], [8.653, 1.136, 20.872], [1.551, 1.286, 18.767], [1.654, 3.849, 21.063], [4.19, 10.363, 16.866], [3.404, 3.528, 22.88], [3.403, 4.967, 21.35], [8.652, 7.633, 22.452], [5.154, 2.384, 22.454], [3.405, 1.086, 22.825], [10.307, 9.011, 17.662], [1.648, 1.129, 20.875], [3.462, 10.342, 19.233], [1.654, 10.032, 17.513], [6.903, 10.221, 21.357], [8.491, 1.235, 18.675], [10.319, 10.407, 19.226], [6.015, 2.906, 14.543], [8.653, 2.383, 22.459], [5.046, 2.333, 17.01], [6.502, 2.17, 11.934], [6.907, 1.089, 22.832], [8.46, 2.37, 16.756], [4.885, 5.014, 17.215], [8.472, 6.642, 15.483], [7.097, 3.14, 13.274], [7.123, 8.124, 14.775], [4.691, 1.074, 13.27], [10.3, 2.366, 18.613], [5.704, 8.156, 16.933], [5.849, 8.95, 15.484], [6.802, 3.946, 17.02], [9.213, 5.027, 17.01], [5.093, 6.616, 18.567], [6.836, 10.455, 19.18], [6.373, 0.219, 15.46], [3.291, 9.161, 12.02]]}, "structure_after_r2SCAN": {"cell_angstrom": [10.5, 10.5, 28.0], "elements": "O O O O O O Si Si O Si Si O Si Si O O O Si O O O O O Si O Si O O O O O O Si O O Si Si Si O Si O O O O Si O O O Si O O Si Si Si O Si O O O Si O Si O O O Si O O O Si O O O Hf O Hf O O Hf O O O O O Hf Hf O O O O O O Hf O Hf O O O O Hf O O O O O O Hf Hf Hf Hf O O Hf O O O Hf Hf O O O Hf O O O Hf Hf Hf O Hf O O O Hf Hf O O Hf O O O O O Hf V O O O O V Y O Y O O O", "tags": "010010110101110000001111100001100101110110010101000011100010001111111111211221122212122212112112111122211112121122222122212122222121121112112111111111111111", "positions_angstrom": [[6.141, 8.973, 7.412], [9.245, 6.222, 11.084], [9.391, 1.949, 9.172], [10.166, 5.298, 6.366], [0.852, 7.632, 9.925], [6.963, 2.756, 8.524], [8.368, 3.197, 9.255], [3.118, 9.381, 13.596], [1.742, 6.793, 5.594], [4.45, 9.004, 10.709], [8.683, 5.002, 6.972], [8.895, 0.117, 11.251], [8.017, 5.223, 11.276], [1.371, 7.096, 14.95], [5.403, 3.307, 6.567], [3.148, 7.397, 7.771], [1.824, 9.548, 8.095], [3.17, 6.574, 6.366], [3.683, 3.306, 8.544], [4.172, 9.455, 9.161], [9.05, 9.961, 13.822], [0.435, 3.141, 12.326], [10.228, 8.352, 12.1], [3.633, 3.415, 10.156], [4.782, 7.398, 10.492], [0.199, 6.823, 6.116], [8.494, 9.266, 6.688], [4.538, 7.1, 5.638], [6.724, 8.22, 5.117], [4.145, 2.013, 10.805], [2.719, 4.064, 12.93], [7.877, 6.436, 6.75], [0.592, 8.653, 8.682], [2.09, 3.769, 10.446], [10.077, 9.801, 9.165], [9.031, 0.394, 9.665], [0.134, 7.032, 11.259], [3.31, 9.439, 17.686], [7.638, 0.006, 8.926], [2.515, 4.362, 14.516], [1.151, 7.493, 16.536], [3.407, 5.007, 6.618], [8.854, 4.558, 8.545], [1.121, 5.861, 11.836], [5.357, 8.448, 6.055], [7.554, 4.848, 12.8], [4.016, 9.436, 6.397], [3.568, 3.341, 15.227], [8.147, 7.855, 5.906], [7.968, 3.675, 6.286], [6.979, 1.038, 6.579], [7.304, 10.127, 7.4], [5.239, 1.182, 11.691], [5.302, 5.907, 10.011], [3.336, 7.855, 18.037], [4.506, 4.257, 7.533], [0.11, 7.644, 7.518], [5.345, 5.358, 8.447], [1.043, 3.729, 14.825], [3.329, 9.028, 7.845], [9.567, 7.525, 5.138], [6.842, 2.643, 6.914], [8.295, 3.704, 10.77], [0.652, 0.299, 12.528], [10.411, 6.628, 14.435], [9.821, 9.895, 12.403], [4.498, 4.689, 10.727], [2.536, 5.947, 14.818], [6.832, 5.93, 10.474], [1.472, 4.263, 11.852], [2.727, 0.388, 14.255], [5.535, 10.178, 11.115], [10.54, 3.458, 22.73], [1.146, 1.783, 13.68], [7.0, 2.406, 18.75], [10.538, 10.148, 21.205], [5.288, 9.03, 20.918], [3.423, 5.227, 19.055], [1.732, 6.286, 18.487], [5.288, 6.308, 20.718], [5.289, 3.778, 20.908], [7.036, 3.459, 22.728], [3.554, 2.321, 18.948], [8.788, 9.033, 20.912], [4.606, 1.359, 15.139], [7.038, 4.897, 21.198], [10.541, 6.264, 22.67], [10.536, 1.015, 22.682], [7.174, 5.415, 18.828], [1.787, 9.028, 20.913], [0.131, 5.082, 19.138], [1.723, 4.754, 17.173], [1.787, 7.556, 22.302], [1.968, 2.241, 16.956], [10.625, 3.277, 16.634], [8.789, 3.783, 20.916], [8.805, 7.591, 17.101], [4.532, 8.914, 14.335], [10.616, 7.598, 18.936], [5.379, 1.179, 18.632], [5.296, 1.057, 20.721], [8.788, 6.311, 20.716], [3.535, 8.704, 22.732], [8.555, 2.295, 13.686], [8.997, 10.307, 16.943], [1.949, 8.38, 14.119], [3.492, 3.699, 17.457], [1.788, 2.309, 22.307], [9.047, 6.15, 18.562], [5.288, 7.557, 22.305], [10.523, 1.463, 15.24], [7.243, 5.325, 15.354], [10.54, 4.895, 21.199], [3.539, 6.262, 22.674], [1.793, 6.306, 20.716], [10.536, 8.706, 22.729], [3.538, 10.142, 21.204], [8.57, 0.785, 15.207], [7.037, 6.265, 22.673], [7.038, 8.706, 22.731], [8.789, 1.063, 20.721], [1.69, 1.216, 18.621], [1.79, 3.776, 20.912], [4.302, 10.316, 16.721], [3.539, 3.456, 22.729], [3.539, 4.894, 21.199], [8.787, 7.561, 22.3], [5.29, 2.311, 22.303], [3.541, 1.014, 22.673], [10.425, 8.948, 17.533], [1.784, 1.056, 20.724], [3.603, 10.264, 19.085], [1.78, 9.96, 17.378], [7.038, 10.149, 21.206], [8.629, 1.187, 18.543], [10.451, 10.346, 19.082], [6.165, 2.847, 14.462], [8.789, 2.31, 22.307], [5.175, 2.296, 16.901], [6.552, 2.157, 11.832], [7.043, 1.016, 22.681], [8.581, 2.349, 16.642], [5.002, 4.965, 17.079], [8.607, 6.582, 15.362], [7.202, 3.106, 13.168], [7.252, 8.076, 14.64], [4.774, 1.035, 13.201], [10.444, 2.306, 18.479], [5.861, 8.14, 16.836], [5.987, 8.896, 15.364], [6.92, 3.905, 16.899], [9.357, 5.001, 16.852], [5.229, 6.562, 18.419], [6.976, 10.389, 19.023], [6.497, 0.157, 15.348], [3.353, 9.159, 11.963]]}, "run_times": ["melt and quench of 2 cells with the learned potential PET-MAD, 64 runs (156 atoms): 1,928 to 7,287 s each on 4 vCPUs (AMD EPYC, Intel Xeon).", "r²SCAN relaxation, 128 runs (156 atoms): 80 to 894 s each on 16 vCPUs (AMD EPYC, Intel Xeon).", "HSE06 single point, 4 runs (156 atoms): 507 to 569 s each on 16 vCPUs (AMD EPYC)."]}